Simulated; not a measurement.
{"formula": "FeBO3", "space_group": "R-3c", "property": "a magnetic insulator's quasiparticle gap, and each spin's band edges", "method": {"name": "spin-polarised G₀W₀, starting from the crystal as relaxed in r²SCAN+U (U = 2.5 eV on Fe)", "program": "VASP 6.6.1; our DFT code", "settings": {"start": "r²SCAN"}, "as_run": ["G₀W₀ from r²SCAN, by VASP, on its structure and magnetic order from r²SCAN+U, with the screening's full dependence on frequency and without spin–orbit coupling or phonons. The d orbitals of Fe are filled as in the ground state, but neither r²SCAN nor G₀W₀ has a U.", "The shifts are those of like states in PBEsol+U, at the edges' k-points and others near them in energy. They are found in a fixed potential, so any reordering of the d orbitals is left out."], "by_quantity": ["band gap, least direct gap: G₀W₀ from r²SCAN", "band gap: G₀W₀ from r²SCAN with spin–orbit coupling"], "spin_orbit_shift_from": {"band gap": "PBEsol+U"}, "in_general": "One step of many-body perturbation theory corrects each spin's band edges, in the ground state's magnetic order. Multiplets and phonons are left out, as is spin–orbit coupling unless named. Against 15 magnets' measured, mostly optical gaps, G₀W₀ from r²SCAN missed by 0.35 eV on average. From HSE06 it was near for Mn²⁺, and otherwise 0.8–1.8 eV too wide. In one more, nearly gapless in r²SCAN, both were far too narrow. VASP calculates every self-energy. Our own scripts extrapolate its results in mesh and basis, carry the basis's effect from state to state by a fit, interpolate between k-points, and add spin–orbit shifts from r²SCAN+U, or else PBEsol+U.", "caveats": ["In tests on several magnets, a second GW code with other pseudopotentials gave gaps up to 0.6 eV wider or narrower, which the stated numerical error doesn't cover."]}, "notes": ["G₀W₀ from r²SCAN, by VASP, on its structure and magnetic order from r²SCAN+U, with the screening's full dependence on frequency and without spin–orbit coupling or phonons. The d orbitals of Fe are filled as in the ground state, but neither r²SCAN nor G₀W₀ has a U."], "caution": "Some of these results are doubtful; see the notes after them.", "values": {"band_gap_by_G₀W₀_from_r²SCAN_in_eV": 3.26, "least_direct_gap_within_one_spin_by_G₀W₀_from_r²SCAN_in_eV": 3.27, "splitting_of_the_conduction_edge_between_the_spins_by_G₀W₀_from_r²SCAN_in_eV": 0, "splitting_of_the_valence_edge_between_the_spins_by_G₀W₀_from_r²SCAN_in_eV": 0, "edges_in_opposite_spins_by_G₀W₀_from_r²SCAN": false, "band_gap_of_the_r²SCAN_run_from_which_G₀W₀_starts_in_eV": 1.75, "margin_from_the_conduction_edge_up_to_the_lowest_empty_d_level_by_G₀W₀_from_r²SCAN_in_eV": 0, "band_gap_by_G₀W₀_from_r²SCAN_with_spin–orbit_coupling_in_eV": 3.26, "splitting_of_the_conduction_edge_between_the_spins_by_G₀W₀_from_r²SCAN_with_spin–orbit_coupling_in_eV": 0, "margin_from_the_conduction_edge_up_to_the_lowest_empty_d_level_by_G₀W₀_from_r²SCAN_with_spin–orbit_coupling_in_eV": 0}, "structure": {"cell": {"a": 4.633, "c": 14.535}, "sites": [["Fe", "6b", 0, 0, 0], ["B", "6a", 0, 0, 0.25], ["O", "18e", 0.2972, 0, 0.25]], "relaxed_in": "r²SCAN+U (U = 2.5 eV on Fe)", "starting_structure": "a measured one from the Crystallography Open Database"}, "notes_on_the_results": {"notes": ["Band gap by G₀W₀: 3.26 eV, direct, at the zone-boundary point k = (0.5, 0, 0.5). Other k-points, in another valley or along a flat band, lie so near an edge in energy that whether the gap is direct is too close to tell. Here k is in the reciprocal axes of the conventional cell.", "By their charge within the atoms' spheres, the states at the top are 63% O p and 22% Fe d, and those at the bottom 84% Fe d. In these runs r²SCAN's own gap is 1.75 eV. The electrons' permittivity ε∞, in the RPA on r²SCAN's orbitals, is 5.4 on the finest mesh, and 6.3 on the one before. The quasiparticles' weights Z are 0.69 at the top and 0.61 at the bottom.", "Convergence: meshes of 8 and 16 k-points, with the screening and the empty bands cut off at 100 eV, put the two edge states 3.49 eV apart. Extrapolating the mesh changes that by +0.02 eV, and extrapolating the basis by −0.24 eV. These steps are numerical, and only their sum is G₀W₀'s gap. The basis's effect was found on a coarse mesh, with cutoffs of up to 400 eV, and carried to these states by a fit on their orbitals. The gap's numerical error is about ±0.07 eV, mostly from the k-mesh.", "With spin–orbit coupling and the spins along c, the gap is 3.26 eV. The shifts are those of like states in PBEsol+U, at the edges' k-points and others near them in energy. They are found in a fixed potential, so any reordering of the d orbitals is left out. Self-consistent r²SCAN+U was tried first, but didn't finish, or didn't reach this state or find its like levels."], "on_the_method": {"caveats": ["The gap's numerical error is about ±0.07 eV, mostly from the k-mesh."], "uncertainty_of_the_calculation": {"band gap": "0.07 eV"}}}, "run_times": {"this_calculation": ["Our DFT code, r²SCAN+U single point with band energies (10 atoms, 448 k-points, bands at 2 k-points, spin-polarised): 33 s on 4 vCPUs (Intel Xeon)."]}}